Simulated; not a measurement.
{"formula": "VNi5Zn2", "space_group": "I4/mmm", "property": "orbital make-up of the electronic states", "method": {"name": "r²SCAN, with Löwdin's projections of the states", "program": "our DFT code", "known_error": "In our tests on 61 crystals, our DFT code and VASP agreed within 0.05 eV on a centre and 1 point on a share nine times in ten, but another choice of orbitals often changes a share by 10 to 60% of itself, and typically moves a centre by 0.1 eV, or by 0.3 for an early metal's d and 0.7 for a metal's p."}, "notes": ["Our DFT code projects the states on free atoms' orbitals, made orthogonal by Löwdin's method, and our own script averages over energy, so counts and shares are approximate.", "A shell's centre is the mean energy of the middle 80% of its filled states, over all its element's atoms, and its marks are the means around their 10% and 90% points. Its count includes its share of the bonds, so a formally empty shell has one too.", "In our tests against measurement (in arXiv:1505.05245 and arXiv:2007.11150), r²SCAN put the d states of Zn and Cd 1.6 to 3.2 eV too high.", "Energies are from the Fermi level, and states are counted down to −12 eV, or −17 for V 3d and Zn 3d. A shell may have gaps between its marks, so its centre is a mean and needn't be a level. Weight in a distant band can pull a mark far out, and the centre too.", "Densities of states are of both spins, and are converged to about 5%, except beside narrow peaks and in dips. Those at the Fermi level are averaged over about 0.1 eV, so beside a steep edge they take in its tail.", "The rest of the states lies in shells that aren't named, such as most elements' outer s, or in no orbital, as between the atoms. Most metals' empty p shells aren't projected on, so their neighbours' counts and shares take in part of that weight."], "values": {"filled_shells": {"V 3d": {"electrons_per_atom": 3.9, "centre_eV": -2.62, "lower_mark_eV": -4.4, "upper_mark_eV": -0.6}, "Ni 3d": {"electrons_per_atom": 8.9, "centre_eV": -2.01, "lower_mark_eV": -3.7, "upper_mark_eV": -0.6}, "Zn 3d": {"electrons_per_atom": 10.0, "centre_eV": -7.46, "lower_mark_eV": -8.0, "upper_mark_eV": -6.7}}, "states_at_the_fermi_level_per_eV_per_atom": 0.49, "mean_states_per_eV_per_atom_in_ranges_from_the_fermi_level": {"−1.5 to 0 eV": 1.5, "−0.3 to 0 eV": 1.06, "0 to 0.3 eV": 0.28, "0 to 1.5 eV": 0.73}, "shares_at_the_fermi_level_percent": {"Ni 3d": 56, "V 3d": 22, "Zn 3d": 1, "the rest": 21}, "states_at_the_fermi_level_per_eV_per_atom_of_its_element": {"V 3d": 0.85, "Ni 3d": 0.44, "Zn 3d": 0.01}}, "structure": {"cell": {"a": 3.601, "c": 13.844}, "sites": [["V", "2a", 0, 0, 0], ["Ni", "2b", 0, 0, 0.5], ["Ni", "8g", 0, 0.5, 0.1208], ["Zn", "4e", 0, 0, 0.2528]], "relaxed_in": "r²SCAN", "starting_structure": "a calculated one from the Alexandria database"}, "ground_state": {"method": "r²SCAN", "program": "our DFT code", "energy_above_hull_meV_per_atom": 4, "magnetic_order": "none"}, "notes_on_the_results": {"notes": ["Within 1.5 eV of the Fermi level the density of states, per eV and atom and averaged over about 0.1 eV, is highest (2.36) at the lower end of that range. Within 1.5 eV of the Fermi level it is lowest (0.16) at +0.30 eV."]}, "run_times": {"this_property": ["Our DFT code, r²SCAN single point with density of states (8 atoms, 10×10×10 k-mesh, 19×19×19 k-mesh for the density of states): 24 s on 16 vCPUs (AMD EPYC)."]}}